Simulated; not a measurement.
{"formula": "Nb3InBi5", "space_group": "P6/mmm", "property": "Bader charges", "method": {"name": "r²SCAN+rVV10, with Bader's analysis of the density", "program": "our DFT code", "known_error": "In our tests on over 100 crystals, our DFT code's and VASP's mean charges of an element differed by 0.01 e in the median, and by about 0.3 e at most, in perchlorates, where our DFT code's match a calculation with all the electrons."}, "notes": ["Sites are numbered by element in the order of the structure's list, and are given only where an element's atoms differ by 0.05 e or more.", "A Bader charge is not an oxidation state: in a salt it's usually smaller, and in an alloy it also counts how the atoms share the space.", "Our own script averages the atoms' charges, and gives any maximum of the density on a bond between two like atoms of a non-metal or metalloid to those atoms.", "Electrons between the atoms, as in an electride, count as an atom's unless the density has a maximum there.", "The values leave out spin–orbit coupling."], "structure": {"cell": {"a": 5.797, "c": 8.863}, "sites": [["Nb", "3f", 0.5, 0, 0], ["In", "1b", 0, 0, 0.5], ["Bi", "1a", 0, 0, 0], ["Bi", "4h", "1/3", "2/3", 0.2826]], "relaxed_in": "r²SCAN+rVV10", "starting_structure": "a calculated one from the Open Quantum Materials Database"}, "values": {"mean_charges_e": {"Nb": 0.59, "In": 0.38, "Bi": -0.43}, "charges_of_unlike_sites_e": {"Bi1": -0.69, "Bi2": -0.36}, "mean_basin_volumes_Å3": {"Nb": 17.2, "In": 34.8, "Bi": 34.3}}, "ground_state": {"method": "r²SCAN+rVV10", "program": "our DFT code", "energy_above_hull_meV_per_atom": 99, "magnetic_order": "none"}, "run_times": {"this_property": ["Our DFT code, r²SCAN+rVV10 single point with Bader charges (9 atoms, 486 k-points): 33 s on 4 vCPUs (AMD EPYC)."]}}